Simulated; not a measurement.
{"formula": "CoO(SO4)", "space_group": "C2/c", "property": "altermagnetism and spin splitting", "method": {"name": "r²SCAN+U (U = 2.3 eV on Co)", "program": "dft", "known_error": "Its classing of a given order agreed with a second analysis for all 137 antiferromagnets in our tests, so it is as sure as the calculated order and structure."}, "notes": ["The remaining notes are on the crystal's structure and ground state.", "In our tests on oxides, the gap in r²SCAN with a U missed measured ones by 0.5 eV on average, and was about as often too wide as too narrow.", "r²SCAN+U can choose the wrong magnetic order, or give one to a crystal that really has none."], "caution": "Some of these results are doubtful; see the notes after them.", "values": {"is_altermagnet": false, "largest_spin_moment_within_a_sphere_μB": 2.26, "best_other_order_less_best_altermagnet_meV_per_magnetic_atom": -2.7}, "structure": {"cell": {"a": 6.743, "b": 7.872, "c": 6.551, "beta": 113.26}, "sites": [["Co", "4a", 0, 0, 0], ["S", "4e", 0, 0.3285, 0.25], ["O", "4e", 0, 0.921, 0.25], ["O", "8f", 0.1042, 0.2172, 0.1339], ["O", "8f", 0.1704, 0.432, 0.4088]], "relaxed_in": "r²SCAN+U (U = 2.3 eV on Co)", "starting_structure": "a calculated one from the Alexandria database"}, "ground_state": {"method": "r²SCAN+U", "program": "dft", "energy_above_hull_meV_per_atom": 207, "magnetic_order": "antiferromagnetic"}, "notes_on_the_results": {"notes": ["In the calculated order, spins are opposed in all of the Co–Co pairs at 3.28 Å. The real crystal's pattern can be another.", "It isn't an altermagnet, since a translation takes one spin's atoms to the other's, which makes the two spins' bands the same at every k-point. Of the orders that were searched, the best altermagnet lies within 4 meV per Co of it, which is too close to rank. That compares the best order of each sort on the structure and k-points of the search's rougher runs, and so leaves out what each gains by relaxing.", "The remaining notes are on the crystal's structure and ground state.", "Against the structure on which the magnetic orders were first compared, the lowest one's relaxation strains the crystal by up to 1.1%."]}}